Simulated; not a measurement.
{"formula": "NaAlGe", "space_group": "P4/nmm", "property": "sound speeds, the Debye temperature, and rough estimates of the thermal conductivity", "method": {"name": "Christoffel's equation for sound, starting from the crystal as relaxed in revTPSS", "program": "VASP 6.6.1", "run_in": "revTPSS", "by_quantity": ["Debye temperature, longitudinal speed of sound, transverse speed of sound: revTPSS, from the elastic constants"], "in_general": "The elastic constants, from strained cells in the ground state's own method, give the speeds and the Debye temperature. Cahill's model gives the conductivity of a glass, and Slack's formula a rough one for the crystal, with no scattering calculated and the anharmonicity guessed from Poisson's ratio. In our test on 51 measured crystals, with r²SCAN's elastic constants, Slack's was typically off by a factor of 2.6, either way. The ground state's own program gives the stresses. Our own scripts fit the elastic constants to them, and apply the published formulas."}, "structure": {"origin_choice": 2, "cell": {"a": 4.133, "c": 7.407}, "sites": [["Na", "2c", 0.25, 0.25, 0.3604], ["Al", "2a", 0.75, 0.25, 0], ["Ge", "2c", 0.25, 0.25, 0.786]], "relaxed_in": "revTPSS", "starting_structure": "a measured one from the Crystallography Open Database"}, "values": {"longitudinal_sound_speed_of_a_polycrystal_in_km/s": 4.69, "shear_sound_speed_of_a_polycrystal_in_km/s": 2.7, "Debye_mean_of_the_sound_speeds_in_km/s": 2.99, "highest_sound_speed_in_any_direction_in_km/s": 5.22, "lowest_sound_speed_in_any_direction_in_km/s": 2.49, "acoustic_impedance_of_a_polycrystal_in_MRayl": 15.1, "Debye_temperature_from_the_elastic_constants_in_K": 322, "least_lattice_thermal_conductivity_at_300_K_by_Cahill's_model_in_W/(m_K)": 0.68, "lattice_thermal_conductivity_at_300_K_by_Slack's_formula_in_W/(m_K)": null}, "notes_on_the_results": {"notes": ["Sound, from the elastic constants by VASP's revTPSS: in a polycrystal 4.69 km/s lengthwise and 2.70 in shear, from a bulk modulus of 39.5 GPa, a shear modulus of 23.5 GPa and a density of 3.22 g/cm³. Its acoustic impedance is 15.1 MRayl.", "The three waves' speeds in km/s are 5.22, 2.57 and 2.49 along a; 4.35, 2.57 and 2.57 along c. Over all directions they range from 2.49 to 5.22.", "Debye temperature: 322 K, from a mean speed of 2.99 km/s, which is over the single crystal's directions and weights the slowest waves most.", "Cahill's model gives 0.68 W/(m K) at 300 K for the conductivity that its lattice would have as a glass, which is roughly the least that it could have.", "In revTPSS it is a metal, whose electrons carry and scatter heat, so Slack's estimate is left out."]}, "run_times": {"this_calculation": ["The learned potential PET-OMat, finite-difference Hessian to precondition DFT's relaxation, 4 runs (6 atoms): 11 to 14 s each on 4 vCPUs (AMD EPYC), summing to 50 s.", "VASP, revTPSS relaxation in a fixed cell for the elastic constants, 2 runs (6 atoms, 2,304 k-points, 4 steps): 13 to 14 min each on 32 vCPUs.", "VASP, revTPSS relaxation in a fixed cell for the elastic constants, 2 runs (6 atoms, 2,304 k-points): 11 min (2 steps) and 17 min (3 steps) on 16 vCPUs (AMD EPYC).", "Together these used 22 vCPU-hours."]}}